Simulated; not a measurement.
{"formula": "Cd4Al6O12S", "space_group": "I-43m", "property": "quasiparticle band gap", "method": {"name": "G₀W₀ from r²SCAN, without phonons or spin–orbit coupling, but for the values that name the coupling", "program": "dft", "known_error": "In our tests on 25 oxides such as SnO₂, CaO and LaAlO₃, G₀W₀ from r²SCAN missed 12 measured band gaps by 0.4 eV on average, either way, and lay 0.3 above 13 edges of absorption."}, "notes": ["For the gap with spin–orbit coupling, each band edge is moved as the coupling moves it in r²SCAN.", "Excitons absorb light below this gap: by some tens of meV in a covalent semiconductor, by up to several tenths of an eV in an oxide, and by 1 to 4 eV where molecular ions or separate groups, such as NO₂⁻ or VO₄³⁻, hold them.", "The DFT code gives the quasiparticle levels, and our own scripts extrapolate them in plane waves and k-points and interpolate them onto a denser mesh of k-points."], "values": {"band_gap_eV": 5.41, "gap_type": "indirect, but nearly direct", "valence_top_at": "H", "conduction_bottom_at": "Γ", "least_direct_gap_eV": 5.45, "least_direct_gap_at": "Γ", "numerical_error_eV": 0.08, "quasiparticle_weight_at_valence_top": 0.78, "quasiparticle_weight_at_conduction_bottom": 0.84, "gap_between_the_same_states_in_r²SCAN_eV": 3.37, "gap_between_the_same_states_with_bare_exchange_eV": 12.0, "band_gap_with_spin_orbit_eV": 5.41, "least_direct_gap_with_spin_orbit_eV": 5.45}, "structure": {"cell": {"a": 8.843}, "sites": [["Cd", "8c", 0.1659, 0.1659, 0.1659], ["Al", "12d", 0.25, 0.5, 0], ["O", "24g", 0.1404, 0.1404, 0.4126], ["S", "2a", 0, 0, 0]], "relaxed_in": "r²SCAN", "starting_structure": "a calculated one from the Materials Project"}, "ground_state": {"method": "r²SCAN", "program": "dft", "energy_above_hull_meV_per_atom": 0, "band_gap_eV": 3.37, "magnetic_order": "none"}, "notes_on_the_results": {"notes": ["Other k-points, in another valley or along a flat band, lie so near an edge in energy that whether the gap is direct is too close to tell. Taken at face value, the valence band is about as high at P as at H.", "On 16 k-points, with the screening and the empty bands cut off at 100 eV, G₀W₀'s gap is an unconverged 4.95 eV. Extrapolating the mesh, from 8 and 16 points, changes that by −0.01 eV. Extrapolating the basis, by runs with harder PAW files and cutoffs of up to 260 eV on a coarser mesh, and by a remainder that is fitted to higher cutoffs in small cells, changes it by +0.47 eV. The numerical error is about ±0.08 eV, mostly from the basis.", "Spin–orbit coupling changes r²SCAN's gap by under 0.02 eV."]}, "run_times": {"this_property": ["G₀W₀@r²SCAN quasiparticle energies with their ground state, 5 runs (23 atoms): from 11 s (1 k-point, 873 bands, 100 eV screening cutoff) to 1.9 min (16 k-points, 873 bands, 100 eV screening cutoff) on 4 vCPUs (AMD EPYC), summing to 3.5 min.", "G₀W₀@r²SCAN quasiparticle energies with their ground state (23 atoms, 1 k-point, 3,403 bands, 260 eV screening cutoff): 39 s on 16 vCPUs (AMD EPYC).", "r²SCAN single point with band energies (23 atoms, 3×3×3 k-mesh, bands at 1 k-point): 9 s on 4 vCPUs (AMD EPYC).", "r²SCAN+SOC single point with band energies (23 atoms, 3×3×3 k-mesh, with a search for the band edges over many further k-points): 16 s on 16 vCPUs (AMD EPYC).", "Together these used 29 vCPU-minutes."]}}